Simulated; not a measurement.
{"fragment": "Al(CH3)ClI", "formula": "AlCH3ClI", "face": "θ-CuAl₂(001)", "about": "Part of a network of reactions for the thermal atomic layer deposition of CuAl2 on itself. The slab was cut from the crystal at rev-vdW-DF2's lattice (a = 6.044, c = 4.870 Å), and is 7.1 Å thick, with its lowest 55% of atoms held and Al outermost. In rev-vdW-DF2 it had the lowest surface energy of 29 endings of 9 low-index faces that aren't polar, each in its smallest cell, at chemical potentials midway between those of the film's equilibria with its two neighbouring solids. In rev-vdW-DF2's tests of this slab with Cl, CO and an adatom, a finer k-mesh than the energies' moved an energy of adsorption by up to 0.07 eV (5.8%), a wider cell (where the site was the same) by 0.02 eV (1.8%), and more held layers by 0.10 eV (8.0%), where the percentages are of those energies' mean size. The film is taken to be this form of the crystal, though it may grow in another, or be amorphous.", "method": "Plane-wave PAW DFT. rev-vdW-DF2 made the structures and vibrations, from starts that learned potentials proposed, and r²SCAN+rVV10, optB88-vdW and RPBE are single points on those structures. optB88-vdW is close kin to rev-vdW-DF2, so their agreement shows little, and RPBE has no dispersion, so it binds large fragments too weakly. A star marks what is adsorbed. Each fragment is alone in its cell on a clean face, where a film that grows is crowded and rough. Energies are electronic, with no zero-point energy unless they say so. The slab is Al64Cu24, with its lowest 48 atoms held, in a cell of 1.46 nm² by 25 Å, with a dipole correction. Its k-mesh is 3×3 for structures and 3×3 for energies, which are extrapolated from a Gaussian smearing of 0.2 eV. Each energy had a search for lower electronic states. rev-vdW-DF2's also tested for a magnet, and the other methods have spin only where it found one. Free molecules and solids were relaxed in rev-vdW-DF2 too, in cells and meshes of their own, and each method has one cutoff for them and the slab. Atoms count as bonded within 1.22 times the sum of their covalent radii plus 0.1 Å, and hollows of different stacking aren't told apart. Wavenumbers are with the slab held still, so by the reduced mass the stretch of a bond to one of its atoms is too low, by up to about half where that atom is much the lighter.", "search": "The learned potential PET-MAD relaxed 112 starts, which were made by docking it at random sites. It then tried 64 changes to the lowest. Another learned potential relaxed 144 more starts. DFT relaxed 6 of the proposed structures. Its state came from none of those searches' starts, but from a second search or a saddle's descent.", "known_errors": ["Against 9 binding energies of H, O and small molecules on Ru, Rh and Ir, derived from measurements, the mean absolute error was 0.33 eV (29% of the mean size) in rev-vdW-DF2, 0.49 (43%) in r²SCAN+rVV10, 0.33 (29%) in optB88-vdW and 0.29 (25%) in RPBE. In rev-vdW-DF2, all of them were too strong. RPBE's error is mostly that of NH₃ and two alkanes, which it binds too weakly or not at all. In rev-vdW-DF2, 7 differences between them of over 0.2 eV (0.61 on average) were 25% off, and 100% had the right sign. So rev-vdW-DF2 missed our pass mark (0.2 eV and 25%, with differences under 50% off and 85% right in sign). Trends between faces are barely tested. No measured case had a halogen, a precursor or a large ligand, or was on Mo or a compound.", "In all 26 whole reactions that were checked against tabulated enthalpies (of metal halides, carbonyls and RuO₄), all four methods put the way from the gaseous precursor to the film too far uphill, by a mean 1.6 to 1.9 eV a molecule (47% to 57% of the mean size). Their spread doesn't show this error, and how it's shared among the steps is unknown.", "A random 75 early fragments were searched again, about three times as hard and from another seed. In rev-vdW-DF2 that found a state over 0.1 eV lower (3% of a mean formation energy) in 6 of them, by at most 0.8 eV. The larger ones among them had had about 50 to 65 starts on PET-MAD, where later ones have 112."], "first_starts_that_became_something_else_on_PET-MAD": {"Al(CH3)Cl* + I*": 8, "Al(CH3)I* + Cl*": 2, "AlClI* + CH3*": 2}, "adsorption_energy_eV": {"reaction": "Al(CH3)ClI(g) → Al(CH3)ClI*", "rev-vdW-DF2": -1.81, "r²SCAN+rVV10": -1.8, "optB88-vdW": -1.91, "RPBE": -1.05, "range": "0.86 eV, 52% of their mean size (0.11 eV without RPBE)", "signs": "agree"}, "formation_energy_eV": {"reaction": "Al(solid) + CH4(g) + HCl(g) + HI(g) → Al(CH3)ClI* + 1.5 H2(g)", "rev-vdW-DF2": -3.22, "r²SCAN+rVV10": -3.23, "optB88-vdW": -3.55, "RPBE": -2.37, "range": "1.18 eV, 38% of their mean size (0.33 eV without RPBE)", "signs": "agree"}, "desorption": {"about": "Whole, by detailed balance with an ideal gas, assuming that every collision sticks with no barrier, on 15 sites a nm². It may react sooner. The adsorbate's atoms vibrate harmonically on a rigid slab, with imaginary modes and those under 50 cm⁻¹ raised to that, which understates the entropy of what is loosely bound.", "°C": [200, 300, 400], "rev-vdW-DF2_zero_point_change_on_adsorbing_eV": 0.01, "free_energy_of_adsorption_at_10_Pa_eV": {"rev-vdW-DF2": [-0.45, -0.17, 0.1], "r²SCAN+rVV10": [-0.43, -0.16, 0.11], "optB88-vdW": [-0.54, -0.26, 0.0], "RPBE": [0.32, 0.59, 0.86]}, "log10_rate_constant_per_s": {"rev-vdW-DF2": [-1.0, 2.2, 4.4], "r²SCAN+rVV10": [-0.8, 2.3, 4.5], "optB88-vdW": [-2.0, 1.4, 3.7], "RPBE": [7.1, 8.9, 10.1], "range": [9.1, 7.5, 6.4], "range_without_RPBE": [1.2, 0.9, 0.8]}}, "in_rev-vdW-DF2": {"bonded": "Al to 1 Al; Cl to 1 Al; I to 1 Al", "bonds_to_the_slab_Å": {"Al1–Al(s)": [2.57], "Cl6–Al(s)": [2.4], "I7–Al(s)": [2.81]}, "own_bonds_Å": {"Al1–C2": 1.96, "C2–H3": 1.1, "C2–H4": 1.1, "C2–H5": 1.1, "Al1–Cl6": 2.34, "Al1–I7": 2.75}, "bader_charge_e": "not given, as its basins were doubtful", "work_function_eV": {"clean": 4.06, "with_it": 4.3}, "largest_move_of_a_slab_atom_Å": 0.41, "wavenumbers_cm-1": "28 41 58 74 88 102 115 124 170 191 228 300 619 645 654 1172 1397 1398 2931 3008 3016", "poses_and_their_eV_above_it_on_the_structures_mesh": [["Al to 1 Al; Cl to 1 Al; I to 1 Al", 0.0], ["Al to 1 Al; Cl to 1 Al; I to 1 Al", 0.02], ["Al to 1 Al; Cl to 1 Al; I to 1 Al", 0.1], ["Al to 2 Al; Cl to 1 Al; I to 1 Al", 0.1], ["Al to 4 Al and 1 Cu; Cl to 1 Al; I to 1 Al", 0.31]], "structure_Å": "Al1 0.00 0.00 2.69; C2 0.81 0.59 4.38; H3 0.59 1.65 4.57; H4 0.45 0.01 5.23; H5 1.91 0.48 4.33; Cl6 0.36 -2.31 2.58; I7 -2.74 0.05 3.01; Al(s) -0.04 0.86 0.27; Al(s) 0.76 -2.10 0.23; Al(s) -3.19 -0.06 0.24"}, "run_times": ["a search for a fragment's poses with the learned potential PET-MAD (95 atoms): 485 s on 16 vCPUs (AMD EPYC).", "relaxations with a learned potential, and not DFT (95 atoms): 30 s on one shared H100.", "rev-vdW-DF2 relaxation of a slab, 7 runs (88 to 95 atoms): 45 to 325 s each on 16 vCPUs (AMD EPYC).", "rev-vdW-DF2 single point on a slab, with a search for lower electronic states, 3 runs (88 to 95 atoms): 29 to 243 s each on 16 vCPUs (AMD EPYC).", "r²SCAN+rVV10 single point on a slab, with a search for lower electronic states, 2 runs (88 to 95 atoms): 112 to 202 s each on 16 vCPUs (AMD EPYC).", "optB88-vdW single point on a slab, with a search for lower electronic states, 2 runs (88 to 95 atoms): 32 to 102 s each on 16 vCPUs (AMD EPYC).", "RPBE single point on a slab, with a search for lower electronic states, 2 runs (88 to 95 atoms): 34 to 45 s each on 16 vCPUs (AMD EPYC).", "rev-vdW-DF2 force constants of an adsorbate by finite differences in the DFT code, 2 runs (95 atoms): 355 to 789 s each on 16 vCPUs (AMD EPYC)."]}